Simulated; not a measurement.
{"series": "SiF2CH3* → SiFCH3* + F*, on the clean faces of conductors", "what_changes": "the face", "about": "These values are gathered from the members' own records, and the series may have further members that aren't given here. A pair of members is compared in the methods that have both. The methods disagree on it if two put it in opposite orders, each by more than any stated margin, and it's otherwise too close to tell if one is within that margin. Signs are counted likewise. A percentage is null where the mean size is within the margin. Agreement between methods doesn't show that they're right.", "quantities": [{"quantity": "the reaction's energy, in eV", "methods_and_checks": ["Plane-wave PAW DFT. rev-vdW-DF2 made the structures and vibrations, from starts that learned potentials proposed, and r²SCAN+rVV10, optB88-vdW and RPBE are single points on those structures. optB88-vdW is close kin to rev-vdW-DF2, so their agreement shows little, and RPBE has no dispersion, so it binds large fragments too weakly. A star marks what is adsorbed. Each fragment is alone in its cell on a clean face, where a film that grows is crowded and rough. Energies are electronic, with no zero-point energy unless they say so. Against 9 binding energies of H, O and small molecules on Ru, Rh and Ir, derived from measurements, the mean absolute error was 0.33 eV (29% of the mean size) in rev-vdW-DF2, 0.49 (43%) in r²SCAN+rVV10, 0.33 (29%) in optB88-vdW and 0.29 (25%) in RPBE. In rev-vdW-DF2, all of them were too strong. RPBE's error is mostly that of NH₃ and two alkanes, which it binds too weakly or not at all. In rev-vdW-DF2, 7 differences between them of over 0.2 eV (0.61 on average) were 25% off, and 100% had the right sign. So rev-vdW-DF2 missed our pass mark (0.2 eV and 25%, with differences under 50% off and 85% right in sign). Trends between faces are barely tested. No measured case had a halogen, a precursor or a large ligand, or was on Mo or a compound."], "members": [{"member": "C49-TiSi₂(021)", "rev-vdW-DF2": 0.14, "r²SCAN+rVV10": 0.09, "optB88-vdW": 0.21, "RPBE": 0.2}, {"member": "C54-TiSi₂(111)", "rev-vdW-DF2": 0.26, "r²SCAN+rVV10": 0.31, "optB88-vdW": 0.3, "RPBE": 0.18}, {"member": "CoSi(100)", "rev-vdW-DF2": 0.48, "r²SCAN+rVV10": 0.49, "optB88-vdW": 0.53, "RPBE": 0.47}, {"member": "CoSi₂(110)", "rev-vdW-DF2": 0.26, "r²SCAN+rVV10": 0.24, "optB88-vdW": 0.27, "RPBE": 0.28}, {"member": "CoSi₂(111)", "rev-vdW-DF2": 0.32, "r²SCAN+rVV10": 0.24, "optB88-vdW": 0.36, "RPBE": 0.3}, {"member": "CsCl-type RuSi(110)", "rev-vdW-DF2": 0.55, "r²SCAN+rVV10": 0.71, "optB88-vdW": 0.51, "RPBE": 0.55}, {"member": "HfSi(210)", "rev-vdW-DF2": -0.17, "r²SCAN+rVV10": -0.12, "optB88-vdW": -0.17, "RPBE": -0.28}, {"member": "Ir(111)", "rev-vdW-DF2": 1.05, "r²SCAN+rVV10": 1.05, "optB88-vdW": 1.13, "RPBE": 1.12}, {"member": "IrSi(011)", "rev-vdW-DF2": -0.55, "optB88-vdW": -0.52}, {"member": "MnP-type RhSi(011)", "rev-vdW-DF2": -0.45, "r²SCAN+rVV10": -0.43, "optB88-vdW": -0.45, "RPBE": -0.51}, {"member": "Mo(110)", "rev-vdW-DF2": 0.19, "r²SCAN+rVV10": 0.17, "optB88-vdW": 0.26, "RPBE": 0.33}, {"member": "Mo₃Si(110)", "rev-vdW-DF2": 0.16, "r²SCAN+rVV10": 0.2, "optB88-vdW": 0.21, "RPBE": 0.11}, {"member": "Mo₅Si₃(110)", "rev-vdW-DF2": 0.13, "r²SCAN+rVV10": 0.19, "optB88-vdW": 0.16, "RPBE": 0.02}, {"member": "NbSi₂(10-12)", "rev-vdW-DF2": 0.2, "r²SCAN+rVV10": 0.25, "optB88-vdW": 0.27, "RPBE": 0.31}, {"member": "NiSi(010)", "rev-vdW-DF2": -0.39, "r²SCAN+rVV10": -0.52, "optB88-vdW": -0.34, "RPBE": -0.31}, {"member": "NiSi(111)", "rev-vdW-DF2": -0.3, "r²SCAN+rVV10": -0.39, "optB88-vdW": -0.26, "RPBE": -0.29}, {"member": "NiSi₂(111)", "rev-vdW-DF2": 0.32, "r²SCAN+rVV10": 0.37, "optB88-vdW": 0.35, "RPBE": 0.33}, {"member": "Pt(111)", "rev-vdW-DF2": 1.49, "r²SCAN+rVV10": 1.46, "optB88-vdW": 1.58, "RPBE": 1.56}, {"member": "PtSi(011)", "rev-vdW-DF2": -0.03, "r²SCAN+rVV10": -0.14, "optB88-vdW": 0.04, "RPBE": -0.11}, {"member": "Ru(0001)", "rev-vdW-DF2": 0.69, "r²SCAN+rVV10": 0.71, "optB88-vdW": 0.73, "RPBE": 0.73}, {"member": "TaSi₂(10-12)", "rev-vdW-DF2": 0.29, "r²SCAN+rVV10": 0.38, "optB88-vdW": 0.34, "RPBE": 0.25}, {"member": "Ti₅Si₃(0001)", "note": "SiF2CH3* has no spin in r²SCAN+rVV10, which would make the slab a stronger magnet. Its energy includes rev-vdW-DF2's change with spin less the clean slab's, of -0.01 eV. SiF2CH3* had the program's warning on its electronic state: unconfirmed state. SiFCH3* has no spin in r²SCAN+rVV10, which would make the slab a stronger magnet. Its energy includes rev-vdW-DF2's change with spin less the clean slab's, of -0.01 eV. SiFCH3* had the program's warning on its electronic state: unconfirmed state. F* has no spin in r²SCAN+rVV10, which would make the slab a stronger magnet. Its energy includes rev-vdW-DF2's change with spin less the clean slab's, of -0.04 eV. F* had the program's warning on its electronic state: changed order, unconfirmed state.", "rev-vdW-DF2": -0.8, "r²SCAN+rVV10": -0.76, "optB88-vdW": -0.76, "RPBE": -0.48}, {"member": "W(110)", "rev-vdW-DF2": 0.16, "r²SCAN+rVV10": 0.16, "optB88-vdW": 0.21, "RPBE": 0.21}, {"member": "ZrSi₂(021)", "rev-vdW-DF2": 0.1, "r²SCAN+rVV10": 0.07, "optB88-vdW": 0.17, "RPBE": 0.08}, {"member": "hexagonal MoSi₂(10-11)", "rev-vdW-DF2": -0.2, "r²SCAN+rVV10": -0.2, "optB88-vdW": -0.17, "RPBE": 0.01}, {"member": "tetragonal MoSi₂(110)", "rev-vdW-DF2": 0.53, "r²SCAN+rVV10": 0.62, "optB88-vdW": 0.57, "RPBE": 0.6}, {"member": "tetragonal MoSi₂(112)", "rev-vdW-DF2": -0.11, "r²SCAN+rVV10": -0.16, "optB88-vdW": -0.04, "RPBE": 0.1}, {"member": "tetragonal WSi₂(112)", "rev-vdW-DF2": -0.19, "r²SCAN+rVV10": -0.28, "optB88-vdW": -0.11, "RPBE": 0.03}, {"member": "δ-Ni₂Si(100)", "rev-vdW-DF2": 0.58, "r²SCAN+rVV10": 0.57, "optB88-vdW": 0.65, "RPBE": 0.71}]}, {"quantity": "the barrier, as the rise from the reactants to the highest of them, the top and the products, in eV", "methods_and_checks": ["Plane-wave PAW DFT. rev-vdW-DF2 made the structures and vibrations, from starts that learned potentials proposed, and r²SCAN+rVV10, optB88-vdW and RPBE are single points on those structures. optB88-vdW is close kin to rev-vdW-DF2, so their agreement shows little, and RPBE has no dispersion, so it binds large fragments too weakly. A star marks what is adsorbed. Each fragment is alone in its cell on a clean face, where a film that grows is crowded and rough. Energies are electronic, with no zero-point energy unless they say so. Against 15 barriers of small molecules on Ru, Rh, Ir and NiAl, derived from measurements (three are those of functionals that match molecular beams, one of them RPBE), the mean absolute error was 0.41 eV (46% of the mean size) in rev-vdW-DF2, 0.50 (55%) in r²SCAN+rVV10, 0.35 (39%) in optB88-vdW and 0.16 (18%) in RPBE. On average rev-vdW-DF2 put the 7 from the gas 0.56 eV (77%) too low, the 5 splittings on the surface 0.29 eV (31%) too low and the 3 recombinations 0.28 eV (22%) too high. In rev-vdW-DF2, 29 differences between them of over 0.2 eV (0.87 on average) were 58% off, and 86% had the right sign. So rev-vdW-DF2 missed our pass mark (0.2 eV and 25%, with differences under 50% off and 85% right in sign). RPBE met it. Trends between faces are barely tested. No measured case had a halogen, a precursor or a large ligand, or was on Mo or a silicide."], "members": [{"member": "C49-TiSi₂(021)", "rev-vdW-DF2": 0.76, "r²SCAN+rVV10": 0.91, "optB88-vdW": 0.83, "RPBE": 0.83}, {"member": "C54-TiSi₂(111)", "rev-vdW-DF2": 0.32, "r²SCAN+rVV10": 0.38, "optB88-vdW": 0.36, "RPBE": 0.29}, {"member": "C54-TiSi₂(131)", "note": "Further bonds part past its top.", "rev-vdW-DF2": 0.02, "r²SCAN+rVV10": 0.06, "optB88-vdW": 0.02, "RPBE": 0.01}, {"member": "CoSi(100)", "note": "In DFT a rough band between a minimum of the reactants and one of the products showed no saddle above both, so the top is the highest minimum on it.", "rev-vdW-DF2": 0.48, "r²SCAN+rVV10": 0.49, "optB88-vdW": 0.53, "RPBE": 0.47}, {"member": "CoSi₂(110)", "rev-vdW-DF2": 0.43, "r²SCAN+rVV10": 0.44, "optB88-vdW": 0.46, "RPBE": 0.48}, {"member": "CoSi₂(111)", "rev-vdW-DF2": 0.46, "r²SCAN+rVV10": 0.46, "optB88-vdW": 0.5, "RPBE": 0.49}, {"member": "CsCl-type RuSi(110)", "rev-vdW-DF2": 0.76, "r²SCAN+rVV10": 0.92, "optB88-vdW": 0.68, "RPBE": 0.77}, {"member": "HfSi(210)", "rev-vdW-DF2": 0.21, "r²SCAN+rVV10": 0.3, "optB88-vdW": 0.2, "RPBE": 0.19}, {"member": "Ir(111)", "rev-vdW-DF2": 1.38, "r²SCAN+rVV10": 1.45, "optB88-vdW": 1.46, "RPBE": 1.55}, {"member": "IrSi(011)", "rev-vdW-DF2": 0.06, "r²SCAN+rVV10": 0.09, "optB88-vdW": 0.07, "RPBE": 0.11}, {"member": "MnP-type RhSi(011)", "note": "On a rigid slab the saddle has no imaginary mode, so its lowest one is left out of the rates.", "rev-vdW-DF2": 0.02, "r²SCAN+rVV10": 0.04, "optB88-vdW": 0.03, "RPBE": 0.06}, {"member": "Mo(110)", "rev-vdW-DF2": 0.53, "r²SCAN+rVV10": 0.57, "optB88-vdW": 0.53, "RPBE": 0.63}, {"member": "Mo₃Si(110)", "rev-vdW-DF2": 0.32, "r²SCAN+rVV10": 0.39, "optB88-vdW": 0.36, "RPBE": 0.36}, {"member": "Mo₅Si₃(110)", "rev-vdW-DF2": 0.48, "r²SCAN+rVV10": 0.55, "optB88-vdW": 0.53, "RPBE": 0.43}, {"member": "NbSi₂(10-12)", "rev-vdW-DF2": 0.39, "r²SCAN+rVV10": 0.54, "optB88-vdW": 0.45, "RPBE": 0.55}, {"member": "NiSi(010)", "rev-vdW-DF2": 0.41, "r²SCAN+rVV10": 0.46, "optB88-vdW": 0.47, "RPBE": 0.54}, {"member": "NiSi(111)", "r²SCAN+rVV10": 0.6, "optB88-vdW": 0.69, "RPBE": 0.84}, {"member": "NiSi₂(111)", "rev-vdW-DF2": 0.93, "r²SCAN+rVV10": 0.98, "optB88-vdW": 0.99}, {"member": "Pt(111)", "rev-vdW-DF2": 1.61, "r²SCAN+rVV10": 1.64, "optB88-vdW": 1.68, "RPBE": 1.76}, {"member": "PtSi(011)", "rev-vdW-DF2": 0.59, "r²SCAN+rVV10": 0.66, "optB88-vdW": 0.63, "RPBE": 0.9}, {"member": "Ru(0001)", "rev-vdW-DF2": 1.01, "r²SCAN+rVV10": 1.08, "optB88-vdW": 1.04, "RPBE": 1.05}, {"member": "TaSi₂(10-12)", "note": "On a rigid slab the saddle has no imaginary mode, so its lowest one is left out of the rates. The minimum just after the top lies 0.21 eV below the products apart, so the way back from there is that much higher.", "rev-vdW-DF2": 0.29, "r²SCAN+rVV10": 0.38, "optB88-vdW": 0.34, "RPBE": 0.25}, {"member": "Ti₅Si₃(0001)", "note": "SiF2CH3* has no spin in r²SCAN+rVV10, which would make the slab a stronger magnet. Its energy includes rev-vdW-DF2's change with spin less the clean slab's, of -0.01 eV. SiF2CH3* had the program's warning on its electronic state: unconfirmed state. SiFCH3* has no spin in r²SCAN+rVV10, which would make the slab a stronger magnet. Its energy includes rev-vdW-DF2's change with spin less the clean slab's, of -0.01 eV. SiFCH3* had the program's warning on its electronic state: unconfirmed state. F* has no spin in r²SCAN+rVV10, which would make the slab a stronger magnet. Its energy includes rev-vdW-DF2's change with spin less the clean slab's, of -0.04 eV. F* had the program's warning on its electronic state: changed order, unconfirmed state. The top has no spin in r²SCAN+rVV10, which would make the slab a stronger magnet. Its energy includes rev-vdW-DF2's change with spin less the clean slab's, of -0.02 eV. The top had the program's warning on its electronic state: unconfirmed state.", "r²SCAN+rVV10": 1.22, "optB88-vdW": 1.16}, {"member": "W(110)", "rev-vdW-DF2": 0.54, "r²SCAN+rVV10": 0.59, "optB88-vdW": 0.56, "RPBE": 0.54}, {"member": "ZrSi₂(021)", "rev-vdW-DF2": 1.06, "r²SCAN+rVV10": 1.2, "RPBE": 1.27}, {"member": "hexagonal MoSi₂(10-11)", "note": "In DFT a rough band between a minimum of the reactants and one of the products showed no saddle above both, so the top is the highest minimum on it.", "rev-vdW-DF2": 0.0, "r²SCAN+rVV10": 0.0, "optB88-vdW": 0.0, "RPBE": 0.2}, {"member": "tetragonal MoSi₂(110)", "rev-vdW-DF2": 0.62, "r²SCAN+rVV10": 0.69, "optB88-vdW": 0.65, "RPBE": 0.73}, {"member": "tetragonal MoSi₂(112)", "note": "In DFT a rough band between a minimum of the reactants and one of the products showed no saddle above both, so the top is the highest minimum on it.", "rev-vdW-DF2": 0.33, "r²SCAN+rVV10": 0.33, "optB88-vdW": 0.42, "RPBE": 0.66}, {"member": "tetragonal WSi₂(112)", "note": "On the lowest proposed path DFT found no saddle, and its start relaxed straight to the products. The top moves distant atoms of the slab by up to 0.45 Å, so its energy may include a change of the face itself. ", "rev-vdW-DF2": 0.36, "r²SCAN+rVV10": 0.3, "optB88-vdW": 0.45, "RPBE": 0.71}, {"member": "δ-Ni₂Si(100)", "rev-vdW-DF2": 0.86, "r²SCAN+rVV10": 1.04, "optB88-vdW": 0.83, "RPBE": 0.92}]}]}